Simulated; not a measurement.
{"series": "the passivants of one N vacancy (at N11, a vacancy of N) in a stack of SiO₂ on the polar faces of Al₀.₂₅Ga₀.₇₅N, by the passivant", "what_changes": "the passivant", "about": "These values are gathered from the members' own records, and the series may have further members that aren't given here. A pair of members is compared in the methods that have both. The methods disagree on it if two put it in opposite orders, each by more than any stated margin, and it's otherwise too close to tell if one is within that margin. Signs are counted likewise. A percentage is null where the mean size is within the margin. Agreement between methods doesn't show that they're right.", "quantities": [{"quantity": "the binding energy against the free atoms or radicals, in eV, with the Fermi level at mid-gap in Al₀.₂₅Ga₀.₇₅N", "methods_and_checks": ["Plane-wave PAW DFT, with waves that fade out about a cutoff of 510 eV and end at 561, the one k-point (¼, ¼, ¼) and 0.01 eV of Gaussian smearing. The meta-GGA r²SCAN and the screened hybrid HSE06 each relaxed all the atoms, at a fixed lattice. The learned potential PET-MAD proposed the forms. Each defect is in its lowest held charge, and a group such as OH is whole unless a note says otherwise. A layer's band edges are calculated apart, in the same functional on a k-mesh, and lined up by the potential at its inner atoms. They are the bulk material's, and lack a thin layer's confinement, though a monolayer's are those of the lone sheet. A crystal's have r²SCAN's shift from spin–orbit coupling, which nothing else has, and a glass's lie in the tails of its bands. Against 10 measured activation energies of H₂'s reaction with dangling bonds and of the H's loss, with zero-point terms, HSE06 was 0.35 eV off on average (16% of their size). That missed our marks, but beat predicting no change between like cases. The others' mean misses were: HISS 0.36 eV (17%), r²SCAN 0.39 eV (18%). At the Si and Ge of a channel, its barriers counted from H₂ in the gas were on average 0.33 eV too low (21%), and its energies to free an H atom 0.48 eV too high (18%). Some of the measured barriers count from H₂ dissolved in the oxide, which could move that first error by 0.1 eV (6%) either way. Those are all in Si, SiGe, SiC or SiO₂, and no other material's, passivant's or step's energy was checked. r²SCAN's anharmonic X–H stretches were on average 2.6% from 12 measured ones, some of them on free surfaces. That failed our check, as it did no better between like cases than predicting no change. Against 10 measured levels of dangling bonds at Si and SiC under SiO₂, HSE06 was 0.58 eV off on average (28% of the gap). That failed our check, as it did no better between like cases than predicting no change. On Si its +1/0 levels were on average 0.31 eV too low (28%), and its 0/−1 levels 0.13 eV too high (12%). On SiC those of a C adatom over a second-layer C, which may not be the measured centre, were 2.01 eV too high (62%). On the hollow site, which was tried afterwards, its +1/0 level was 0.43 eV too low (13%), and its 0/−1 level 0.92 eV too high (28%). Against 46 measured levels of main-group defects in bulk crystals, placed in the middle of such stacks' channels, HSE06 gave a value for 43, and was 0.13 eV off on average (7% of the gap). That missed our marks, but beat predicting no change between like cases. Against 24 measured levels of transition metals placed likewise, HSE06 was 0.18 eV off on average (13% of the gap). That passed our check. Against 9 measured levels in insulators, which are less surely assigned, HSE06 gave a value for 7, and was 0.54 eV off on average (8% of the insulator's calculated gap), mostly too low. That missed our marks, but beat predicting no change between like cases. Against 36 measured valence offsets at insulators, HSE06 was 0.73 eV off on average (36% of their size), mostly too low. That missed our marks, but beat predicting no change between like cases. HSE06's isotropic hyperfine couplings were a median of 22% from 9 measured ones. That missed our marks, but beat predicting no change between like cases."], "members": [{"member": "F", "note": "At mid-gap HSE06 has the charge +1 when bare, and +2 with the passivant. Bare: In HSE06's charge +3, +2, +1, 0 and −1 a neighbouring O has moved into the vacant site and left its own, which makes another defect. Bare: In HSE06 these atoms have left their sites in the clean stack, by up to 2.4 Å: in charge +3 and +2, O255. The energies and levels of such a charge include that rearrangement. Bare: In HSE06's charge +2 the defect's rebonding has left Si208 short of a bond, about 4 Å away and 1.1 Å into the amorphous SiO₂ from interface 2, the N face, (000-1), of Al₀.₂₅Ga₀.₇₅N under SiO₂. In charge +2 an unpaired electron is centred there. A carrier on such an atom counts as staying at the defect, but the place given and the model of the images don't follow it there. With the passivant: In HSE06 these atoms have left their sites in the clean stack, by up to 2.0 Å: in charge 0, F267, Ga157 and O160. The energies and levels of such a charge include that rearrangement.", "HSE06": 2.91, "HISS": 3.11}, {"member": "H", "note": "At mid-gap HSE06 has the charge +1 when bare, and +2 with the passivant. In HSE06's charge +4 the passivant has left the vacancy's neighbours, and bonds only to O162. The stack's own O160 lies within 1.2 Å of the vacant site, so that charge's energies and levels aren't those of an open vacancy. In HSE06's charge +2 the passivant has left the vacancy's neighbours, and bonds only to O170. The stack's own O160 lies within 1.2 Å of the vacant site, so that charge's energies and levels aren't those of an open vacancy. In HSE06's charge +1 the passivant has left the vacancy's neighbours, and bonds only to O251. The stack's own O160 lies within 1.2 Å of the vacant site, so that charge's energies and levels aren't those of an open vacancy. In HSE06's charge −1 the passivant has left the vacancy's neighbours, and bonds only to O160. That charge's energies and levels are those of the open vacancy with the passivant beside it. In HSE06's charge −2 the passivant has left the vacancy's neighbours, and bonds only to O160. That charge's energies and levels are those of the open vacancy with the passivant beside it. Bare: In HSE06's charge +3, +2, +1, 0 and −1 a neighbouring O has moved into the vacant site and left its own, which makes another defect. So a level between such a charge and another joins two different defects. Bare: In HSE06 these atoms have left their sites in the clean stack, by up to 2.4 Å: in charge +3 and +2, O255. The energies and levels of such a charge include that rearrangement. Bare: In HSE06's charge +2 the defect's rebonding has left Si208 short of a bond, about 4 Å away and 1.1 Å into the amorphous SiO₂ from interface 2, the N face, (000-1), of Al₀.₂₅Ga₀.₇₅N under SiO₂. In charge +2 an unpaired electron is centred there. A carrier on such an atom counts as staying at the defect, but the place given and the model of the images don't follow it there. Bare: In HSE06 the far atoms' potential fits the model of charge −3 poorly, so its correction is less sure. With the passivant: In HSE06 these atoms have left their sites in the clean stack, by up to 3.1 Å: in charge +4, O160 and O255; in charge +3, H267, Ga157 and O160; in charge +2, −1 and −2, O160; in charge +1, O160 and Si206; in charge 0, H267, O160 and Si206. The energies and levels of such a charge include that rearrangement. With the passivant: In HSE06's charge +4 the stack has rebonded well beyond the defect, and an atom over 5 Å away has moved by over 1 Å. Its energy and levels include that rearrangement."}]}, {"quantity": "the energy that passivation takes up, in eV, with atoms exchanged with their elements and the Fermi level at mid-gap in Al₀.₂₅Ga₀.₇₅N", "methods_and_checks": ["Plane-wave PAW DFT, with waves that fade out about a cutoff of 510 eV and end at 561, the one k-point (¼, ¼, ¼) and 0.01 eV of Gaussian smearing. The meta-GGA r²SCAN and the screened hybrid HSE06 each relaxed all the atoms, at a fixed lattice. The learned potential PET-MAD proposed the forms. Each defect is in its lowest held charge, and a group such as OH is whole unless a note says otherwise. A layer's band edges are calculated apart, in the same functional on a k-mesh, and lined up by the potential at its inner atoms. They are the bulk material's, and lack a thin layer's confinement, though a monolayer's are those of the lone sheet. A crystal's have r²SCAN's shift from spin–orbit coupling, which nothing else has, and a glass's lie in the tails of its bands. Against 10 measured activation energies of H₂'s reaction with dangling bonds and of the H's loss, with zero-point terms, HSE06 was 0.35 eV off on average (16% of their size). That missed our marks, but beat predicting no change between like cases. The others' mean misses were: HISS 0.36 eV (17%), r²SCAN 0.39 eV (18%). At the Si and Ge of a channel, its barriers counted from H₂ in the gas were on average 0.33 eV too low (21%), and its energies to free an H atom 0.48 eV too high (18%). Some of the measured barriers count from H₂ dissolved in the oxide, which could move that first error by 0.1 eV (6%) either way. Those are all in Si, SiGe, SiC or SiO₂, and no other material's, passivant's or step's energy was checked. r²SCAN's anharmonic X–H stretches were on average 2.6% from 12 measured ones, some of them on free surfaces. That failed our check, as it did no better between like cases than predicting no change. Against 10 measured levels of dangling bonds at Si and SiC under SiO₂, HSE06 was 0.58 eV off on average (28% of the gap). That failed our check, as it did no better between like cases than predicting no change. On Si its +1/0 levels were on average 0.31 eV too low (28%), and its 0/−1 levels 0.13 eV too high (12%). On SiC those of a C adatom over a second-layer C, which may not be the measured centre, were 2.01 eV too high (62%). On the hollow site, which was tried afterwards, its +1/0 level was 0.43 eV too low (13%), and its 0/−1 level 0.92 eV too high (28%). Against 46 measured levels of main-group defects in bulk crystals, placed in the middle of such stacks' channels, HSE06 gave a value for 43, and was 0.13 eV off on average (7% of the gap). That missed our marks, but beat predicting no change between like cases. Against 24 measured levels of transition metals placed likewise, HSE06 was 0.18 eV off on average (13% of the gap). That passed our check. Against 9 measured levels in insulators, which are less surely assigned, HSE06 gave a value for 7, and was 0.54 eV off on average (8% of the insulator's calculated gap), mostly too low. That missed our marks, but beat predicting no change between like cases. Against 36 measured valence offsets at insulators, HSE06 was 0.73 eV off on average (36% of their size), mostly too low. That missed our marks, but beat predicting no change between like cases. HSE06's isotropic hyperfine couplings were a median of 22% from 9 measured ones. That missed our marks, but beat predicting no change between like cases."], "members": [{"member": "F", "note": "At mid-gap HSE06 has the charge +1 when bare, and +2 with the passivant. Bare: In HSE06's charge +3, +2, +1, 0 and −1 a neighbouring O has moved into the vacant site and left its own, which makes another defect. Bare: In HSE06 these atoms have left their sites in the clean stack, by up to 2.4 Å: in charge +3 and +2, O255. The energies and levels of such a charge include that rearrangement. Bare: In HSE06's charge +2 the defect's rebonding has left Si208 short of a bond, about 4 Å away and 1.1 Å into the amorphous SiO₂ from interface 2, the N face, (000-1), of Al₀.₂₅Ga₀.₇₅N under SiO₂. In charge +2 an unpaired electron is centred there. A carrier on such an atom counts as staying at the defect, but the place given and the model of the images don't follow it there. With the passivant: In HSE06 these atoms have left their sites in the clean stack, by up to 2.0 Å: in charge 0, F267, Ga157 and O160. The energies and levels of such a charge include that rearrangement.", "HSE06": -2.14, "HISS": -2.46, "r²SCAN": -2.3}, {"member": "H", "note": "At mid-gap HSE06 has the charge +1 when bare, and +2 with the passivant. In HSE06's charge +4 the passivant has left the vacancy's neighbours, and bonds only to O162. The stack's own O160 lies within 1.2 Å of the vacant site, so that charge's energies and levels aren't those of an open vacancy. In HSE06's charge +2 the passivant has left the vacancy's neighbours, and bonds only to O170. The stack's own O160 lies within 1.2 Å of the vacant site, so that charge's energies and levels aren't those of an open vacancy. In HSE06's charge +1 the passivant has left the vacancy's neighbours, and bonds only to O251. The stack's own O160 lies within 1.2 Å of the vacant site, so that charge's energies and levels aren't those of an open vacancy. In HSE06's charge −1 the passivant has left the vacancy's neighbours, and bonds only to O160. That charge's energies and levels are those of the open vacancy with the passivant beside it. In HSE06's charge −2 the passivant has left the vacancy's neighbours, and bonds only to O160. That charge's energies and levels are those of the open vacancy with the passivant beside it. Bare: In HSE06's charge +3, +2, +1, 0 and −1 a neighbouring O has moved into the vacant site and left its own, which makes another defect. So a level between such a charge and another joins two different defects. Bare: In HSE06 these atoms have left their sites in the clean stack, by up to 2.4 Å: in charge +3 and +2, O255. The energies and levels of such a charge include that rearrangement. Bare: In HSE06's charge +2 the defect's rebonding has left Si208 short of a bond, about 4 Å away and 1.1 Å into the amorphous SiO₂ from interface 2, the N face, (000-1), of Al₀.₂₅Ga₀.₇₅N under SiO₂. In charge +2 an unpaired electron is centred there. A carrier on such an atom counts as staying at the defect, but the place given and the model of the images don't follow it there. Bare: In HSE06 the far atoms' potential fits the model of charge −3 poorly, so its correction is less sure. With the passivant: In HSE06 these atoms have left their sites in the clean stack, by up to 3.1 Å: in charge +4, O160 and O255; in charge +3, H267, Ga157 and O160; in charge +2, −1 and −2, O160; in charge +1, O160 and Si206; in charge 0, H267, O160 and Si206. The energies and levels of such a charge include that rearrangement. With the passivant: In HSE06's charge +4 the stack has rebonded well beyond the defect, and an atom over 5 Å away has moved by over 1 Å. Its energy and levels include that rearrangement.", "HSE06": -0.4}]}, {"quantity": "the level +2/+1 with the passivant, in eV over the valence edge of Al₀.₂₅Ga₀.₇₅N", "methods_and_checks": ["Plane-wave PAW DFT, with waves that fade out about a cutoff of 510 eV and end at 561, the one k-point (¼, ¼, ¼) and 0.01 eV of Gaussian smearing. The meta-GGA r²SCAN and the screened hybrid HSE06 each relaxed all the atoms, at a fixed lattice. The learned potential PET-MAD proposed the forms. Each defect is in its lowest held charge, and a group such as OH is whole unless a note says otherwise. A layer's band edges are calculated apart, in the same functional on a k-mesh, and lined up by the potential at its inner atoms. They are the bulk material's, and lack a thin layer's confinement, though a monolayer's are those of the lone sheet. A crystal's have r²SCAN's shift from spin–orbit coupling, which nothing else has, and a glass's lie in the tails of its bands. Against 10 measured activation energies of H₂'s reaction with dangling bonds and of the H's loss, with zero-point terms, HSE06 was 0.35 eV off on average (16% of their size). That missed our marks, but beat predicting no change between like cases. The others' mean misses were: HISS 0.36 eV (17%), r²SCAN 0.39 eV (18%). At the Si and Ge of a channel, its barriers counted from H₂ in the gas were on average 0.33 eV too low (21%), and its energies to free an H atom 0.48 eV too high (18%). Some of the measured barriers count from H₂ dissolved in the oxide, which could move that first error by 0.1 eV (6%) either way. Those are all in Si, SiGe, SiC or SiO₂, and no other material's, passivant's or step's energy was checked. r²SCAN's anharmonic X–H stretches were on average 2.6% from 12 measured ones, some of them on free surfaces. That failed our check, as it did no better between like cases than predicting no change. Against 10 measured levels of dangling bonds at Si and SiC under SiO₂, HSE06 was 0.58 eV off on average (28% of the gap). That failed our check, as it did no better between like cases than predicting no change. On Si its +1/0 levels were on average 0.31 eV too low (28%), and its 0/−1 levels 0.13 eV too high (12%). On SiC those of a C adatom over a second-layer C, which may not be the measured centre, were 2.01 eV too high (62%). On the hollow site, which was tried afterwards, its +1/0 level was 0.43 eV too low (13%), and its 0/−1 level 0.92 eV too high (28%). Against 46 measured levels of main-group defects in bulk crystals, placed in the middle of such stacks' channels, HSE06 gave a value for 43, and was 0.13 eV off on average (7% of the gap). That missed our marks, but beat predicting no change between like cases. Against 24 measured levels of transition metals placed likewise, HSE06 was 0.18 eV off on average (13% of the gap). That passed our check. Against 9 measured levels in insulators, which are less surely assigned, HSE06 gave a value for 7, and was 0.54 eV off on average (8% of the insulator's calculated gap), mostly too low. That missed our marks, but beat predicting no change between like cases. Against 36 measured valence offsets at insulators, HSE06 was 0.73 eV off on average (36% of their size), mostly too low. That missed our marks, but beat predicting no change between like cases. HSE06's isotropic hyperfine couplings were a median of 22% from 9 measured ones. That missed our marks, but beat predicting no change between like cases."], "members": [{"member": "F", "note": "Bare: In HSE06's charge +3, +2, +1, 0 and −1 a neighbouring O has moved into the vacant site and left its own, which makes another defect. Bare: In HSE06 these atoms have left their sites in the clean stack, by up to 2.4 Å: in charge +3 and +2, O255. The energies and levels of such a charge include that rearrangement. Bare: In HSE06's charge +2 the defect's rebonding has left Si208 short of a bond, about 4 Å away and 1.1 Å into the amorphous SiO₂ from interface 2, the N face, (000-1), of Al₀.₂₅Ga₀.₇₅N under SiO₂. In charge +2 an unpaired electron is centred there. A carrier on such an atom counts as staying at the defect, but the place given and the model of the images don't follow it there. With the passivant: In HSE06 these atoms have left their sites in the clean stack, by up to 2.0 Å: in charge 0, F267, Ga157 and O160. The energies and levels of such a charge include that rearrangement.", "HSE06": 2.01, "HISS": 2.42, "TASK": 1.53, "r²SCAN": 1.32}, {"member": "H", "note": "In HSE06 these two charges are never the lowest together. In HSE06's charge +4 the passivant has left the vacancy's neighbours, and bonds only to O162. The stack's own O160 lies within 1.2 Å of the vacant site, so that charge's energies and levels aren't those of an open vacancy. In HSE06's charge +2 the passivant has left the vacancy's neighbours, and bonds only to O170. The stack's own O160 lies within 1.2 Å of the vacant site, so that charge's energies and levels aren't those of an open vacancy. In HSE06's charge +1 the passivant has left the vacancy's neighbours, and bonds only to O251. The stack's own O160 lies within 1.2 Å of the vacant site, so that charge's energies and levels aren't those of an open vacancy. In HSE06's charge −1 the passivant has left the vacancy's neighbours, and bonds only to O160. That charge's energies and levels are those of the open vacancy with the passivant beside it. In HSE06's charge −2 the passivant has left the vacancy's neighbours, and bonds only to O160. That charge's energies and levels are those of the open vacancy with the passivant beside it. Bare: In HSE06's charge +3, +2, +1, 0 and −1 a neighbouring O has moved into the vacant site and left its own, which makes another defect. So a level between such a charge and another joins two different defects. Bare: In HSE06 these atoms have left their sites in the clean stack, by up to 2.4 Å: in charge +3 and +2, O255. The energies and levels of such a charge include that rearrangement. Bare: In HSE06's charge +2 the defect's rebonding has left Si208 short of a bond, about 4 Å away and 1.1 Å into the amorphous SiO₂ from interface 2, the N face, (000-1), of Al₀.₂₅Ga₀.₇₅N under SiO₂. In charge +2 an unpaired electron is centred there. A carrier on such an atom counts as staying at the defect, but the place given and the model of the images don't follow it there. Bare: In HSE06 the far atoms' potential fits the model of charge −3 poorly, so its correction is less sure. With the passivant: In HSE06 these atoms have left their sites in the clean stack, by up to 3.1 Å: in charge +4, O160 and O255; in charge +3, H267, Ga157 and O160; in charge +2, −1 and −2, O160; in charge +1, O160 and Si206; in charge 0, H267, O160 and Si206. The energies and levels of such a charge include that rearrangement. With the passivant: In HSE06's charge +4 the stack has rebonded well beyond the defect, and an atom over 5 Å away has moved by over 1 Å. Its energy and levels include that rearrangement."}]}, {"quantity": "the level +1/0 with the passivant, in eV over the valence edge of Al₀.₂₅Ga₀.₇₅N", "methods_and_checks": ["Plane-wave PAW DFT, with waves that fade out about a cutoff of 510 eV and end at 561, the one k-point (¼, ¼, ¼) and 0.01 eV of Gaussian smearing. The meta-GGA r²SCAN and the screened hybrid HSE06 each relaxed all the atoms, at a fixed lattice. The learned potential PET-MAD proposed the forms. Each defect is in its lowest held charge, and a group such as OH is whole unless a note says otherwise. A layer's band edges are calculated apart, in the same functional on a k-mesh, and lined up by the potential at its inner atoms. They are the bulk material's, and lack a thin layer's confinement, though a monolayer's are those of the lone sheet. A crystal's have r²SCAN's shift from spin–orbit coupling, which nothing else has, and a glass's lie in the tails of its bands. Against 10 measured activation energies of H₂'s reaction with dangling bonds and of the H's loss, with zero-point terms, HSE06 was 0.35 eV off on average (16% of their size). That missed our marks, but beat predicting no change between like cases. The others' mean misses were: HISS 0.36 eV (17%), r²SCAN 0.39 eV (18%). At the Si and Ge of a channel, its barriers counted from H₂ in the gas were on average 0.33 eV too low (21%), and its energies to free an H atom 0.48 eV too high (18%). Some of the measured barriers count from H₂ dissolved in the oxide, which could move that first error by 0.1 eV (6%) either way. Those are all in Si, SiGe, SiC or SiO₂, and no other material's, passivant's or step's energy was checked. r²SCAN's anharmonic X–H stretches were on average 2.6% from 12 measured ones, some of them on free surfaces. That failed our check, as it did no better between like cases than predicting no change. Against 10 measured levels of dangling bonds at Si and SiC under SiO₂, HSE06 was 0.58 eV off on average (28% of the gap). That failed our check, as it did no better between like cases than predicting no change. On Si its +1/0 levels were on average 0.31 eV too low (28%), and its 0/−1 levels 0.13 eV too high (12%). On SiC those of a C adatom over a second-layer C, which may not be the measured centre, were 2.01 eV too high (62%). On the hollow site, which was tried afterwards, its +1/0 level was 0.43 eV too low (13%), and its 0/−1 level 0.92 eV too high (28%). Against 46 measured levels of main-group defects in bulk crystals, placed in the middle of such stacks' channels, HSE06 gave a value for 43, and was 0.13 eV off on average (7% of the gap). That missed our marks, but beat predicting no change between like cases. Against 24 measured levels of transition metals placed likewise, HSE06 was 0.18 eV off on average (13% of the gap). That passed our check. Against 9 measured levels in insulators, which are less surely assigned, HSE06 gave a value for 7, and was 0.54 eV off on average (8% of the insulator's calculated gap), mostly too low. That missed our marks, but beat predicting no change between like cases. Against 36 measured valence offsets at insulators, HSE06 was 0.73 eV off on average (36% of their size), mostly too low. That missed our marks, but beat predicting no change between like cases. HSE06's isotropic hyperfine couplings were a median of 22% from 9 measured ones. That missed our marks, but beat predicting no change between like cases."], "members": [{"member": "F", "note": "Bare: In HSE06's charge +3, +2, +1, 0 and −1 a neighbouring O has moved into the vacant site and left its own, which makes another defect. Bare: In HSE06 these atoms have left their sites in the clean stack, by up to 2.4 Å: in charge +3 and +2, O255. The energies and levels of such a charge include that rearrangement. Bare: In HSE06's charge +2 the defect's rebonding has left Si208 short of a bond, about 4 Å away and 1.1 Å into the amorphous SiO₂ from interface 2, the N face, (000-1), of Al₀.₂₅Ga₀.₇₅N under SiO₂. In charge +2 an unpaired electron is centred there. A carrier on such an atom counts as staying at the defect, but the place given and the model of the images don't follow it there. With the passivant: In HSE06 these atoms have left their sites in the clean stack, by up to 2.0 Å: in charge 0, F267, Ga157 and O160. The energies and levels of such a charge include that rearrangement.", "HISS": 2.7, "TASK": 1.04, "r²SCAN": 1.56}, {"member": "H", "note": "In HSE06 these two charges are never the lowest together. In HSE06's charge +4 the passivant has left the vacancy's neighbours, and bonds only to O162. The stack's own O160 lies within 1.2 Å of the vacant site, so that charge's energies and levels aren't those of an open vacancy. In HSE06's charge +2 the passivant has left the vacancy's neighbours, and bonds only to O170. The stack's own O160 lies within 1.2 Å of the vacant site, so that charge's energies and levels aren't those of an open vacancy. In HSE06's charge +1 the passivant has left the vacancy's neighbours, and bonds only to O251. The stack's own O160 lies within 1.2 Å of the vacant site, so that charge's energies and levels aren't those of an open vacancy. In HSE06's charge −1 the passivant has left the vacancy's neighbours, and bonds only to O160. That charge's energies and levels are those of the open vacancy with the passivant beside it. In HSE06's charge −2 the passivant has left the vacancy's neighbours, and bonds only to O160. That charge's energies and levels are those of the open vacancy with the passivant beside it. Bare: In HSE06's charge +3, +2, +1, 0 and −1 a neighbouring O has moved into the vacant site and left its own, which makes another defect. So a level between such a charge and another joins two different defects. Bare: In HSE06 these atoms have left their sites in the clean stack, by up to 2.4 Å: in charge +3 and +2, O255. The energies and levels of such a charge include that rearrangement. Bare: In HSE06's charge +2 the defect's rebonding has left Si208 short of a bond, about 4 Å away and 1.1 Å into the amorphous SiO₂ from interface 2, the N face, (000-1), of Al₀.₂₅Ga₀.₇₅N under SiO₂. In charge +2 an unpaired electron is centred there. A carrier on such an atom counts as staying at the defect, but the place given and the model of the images don't follow it there. Bare: In HSE06 the far atoms' potential fits the model of charge −3 poorly, so its correction is less sure. With the passivant: In HSE06 these atoms have left their sites in the clean stack, by up to 3.1 Å: in charge +4, O160 and O255; in charge +3, H267, Ga157 and O160; in charge +2, −1 and −2, O160; in charge +1, O160 and Si206; in charge 0, H267, O160 and Si206. The energies and levels of such a charge include that rearrangement. With the passivant: In HSE06's charge +4 the stack has rebonded well beyond the defect, and an atom over 5 Å away has moved by over 1 Å. Its energy and levels include that rearrangement."}]}]}